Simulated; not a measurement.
{"formula": "Hf3O3N2", "space_group": "Cm", "property": "doping limits", "method": {"name": "r²SCAN supercells of the charged native defects, at one k-point, relaxed in VASP, given their energies by single points in our DFT code, corrected for their size, and set against HSE06's band edges", "program": "VASP 6.6.1 for the supercells' structures, with our DFT code for their energies, our DFT code for the band edges and the permittivity, and pydefect 0.10.1 for the correction", "known_error": "Where two crystals' limits differed by 0.75 eV or more, the one with the lower value had reached the higher measured carrier density in 26 of 26 p-type pairs, mostly against three oxides, and 36 of 47 n-type ones, and in wide gaps the limits can be too hopeful by 0.7 eV or more. Those tests had VASP's energies for the supercells, and not our DFT code's. The cells weren't relaxed again in our DFT code, which would usually change the energies only slightly."}, "notes": ["A limit is the Fermi level at which the first of these native defects costs nothing, and says nothing of whether a dopant dissolves or is shallow.", "The remaining notes are on the crystal's structure and ground state.", "The gap in r²SCAN is typically 20 to 30% too narrow, by our tests."], "caution": "Some of these results are doubtful; see the notes after them.", "structure": {"cell": {"a": 10.568, "b": 3.988, "c": 10.609, "beta": 90.64}, "sites": [["Hf", "2a", 0, 0, 0], ["Hf", "2a", 0.0063, 0, 0.3844], ["Hf", "2a", 0.055, 0, 0.6908], ["Hf", "2a", 0.6798, 0, 0.1912], ["Hf", "2a", 0.7188, 0, 0.4992], ["Hf", "2a", 0.7263, 0, 0.8844], ["O", "2a", 0.1095, 0, 0.1823], ["O", "2a", 0.5532, 0, 0.0202], ["O", "2a", 0.6149, 0, 0.6883], ["O", "2a", 0.8179, 0, 0.3276], ["O", "2a", 0.9054, 0, 0.8198], ["O", "2a", 0.9073, 0, 0.5551], ["N", "2a", 0.1588, 0, 0.8652], ["N", "2a", 0.1623, 0, 0.5205], ["N", "2a", 0.5637, 0, 0.3606], ["N", "2a", 0.8168, 0, 0.0552]], "relaxed_in": "r²SCAN", "starting_structure": "a calculated one from the Alexandria database"}, "values": {"host_band_gap_eV": 4.55, "p_type_limit_above_valence_band_eV": 2.62, "n_type_limit_below_conduction_band_eV": 2.02, "growth_for_these_limits": "the best for each doping", "are_only_lower_bounds": true}, "ground_state": {"method": "r²SCAN", "program": "our DFT code", "energy_above_hull_meV_per_atom": 58, "magnetic_order": "none"}, "notes_on_the_results": {"notes": ["With the donors and the acceptors in one growth, its two limits cross, so at every Fermi level some native defect's formation energy is below zero, and by these energies the crystal would disorder or decompose in that growth.", "The limits are from vacancies of Hf, O and N; interstitial Hf, O and N; the antisites O on N, O on Hf, N on Hf, Hf on O, Hf on N and N on O. Of the sites of Hf, O and N, only three each were calculated. Net charges are in brackets, with any spin. With its electrons paired, each is taken at its usual charges, or, if it has none, at growing charges of both signs, up to one that is too great for it, and beyond 4 only as far as its ions' full charges lead. Unpaired electrons are tried where one of those states has a level for them. A listed state needn't be the defect's stable one anywhere in the gap, and at a high charge may include carriers that the host traps beside it. The supercell has 80 atoms, and its images lie 10.6 Å apart. There, at one mean-value k-point, away from Γ, VASP relaxed 212 defect structures with PBEsol, and then, with r²SCAN, each defect's best at each charge that it held. A relaxation stops, often at its first step in the second functional, once it is predicted to gain under 4 meV more in the first or 8 meV in the second, and that gain is counted. One that runs out of steps may have up to 50 meV left. The size correction (after Kumagai and Oba) uses a static permittivity of 13 to 22 by axis.", "Aligned by the mean electrostatic potential, HSE06's valence-band top lies 0.50 eV below r²SCAN's, and its conduction-band bottom 0.33 eV above r²SCAN's, whose gap is 3.72 eV with the supercell's settings. These values leave out spin–orbit coupling, which narrows the ground state's gap by 0.02 eV. HSE06 can make a gap this wide too narrow, and both limits too hopeful. In our tests the limits were up to 0.7 eV too hopeful in main-group oxides and nitrides, and the gaps fell shortest in salts, while those of titanates and a tantalate were about right. The chemical potentials are bounded by the crystal's competing phases, calculated in our DFT code with r²SCAN at 0 K, and by N₂ and O₂ at 1000 K and 1 bar, with free energies from CODATA and the NIST-JANAF tables. Any lower form of its own formula is ignored. These energies put the crystal 39 meV per atom above its competing phases of other formulas, so it is taken as level with them, which narrows the chemical potentials' range or fixes them.", "The formation energies and limits are from single points in our DFT code with r²SCAN, at the same k-point, on the structures that VASP relaxed in that functional. The elements' energies are our DFT code's too, as the chemical potentials are. The structures, the spins and the orbitals that decide which states count are VASP's. So are r²SCAN's own gap and band edges above.", "p-type limit: 2.62 eV, counted from the valence-band top into the gap. With the Fermi level there, O on N (+) costs nothing. This is with chemical potentials, counted from the elements at 0 K, of −3.06 eV for Hf, −4.17 eV for O and −1.03 eV for N, in equilibrium with N₂ gas at 1000 K and 1 bar, solid HfO₂ from the Materials Project and solid Hf₂ON₂ from the Materials Project.", "In that growth, with the Fermi level at the valence-band top, the formation energies, in the order in which the donors would pin it, are −2.62 eV for O on N (+), −4.06 eV for interstitial Hf (3+, spin 1/2), −3.72 eV for the N vacancy (3+), −6.17 eV for Hf on N (5+), −7.38 eV for Hf on N (6+, spin 1/2), −4.72 eV for Hf on O (4+), −5.86 eV for Hf on O (5+, spin 1/2), −7.94 eV for Hf on N (7+), −6.62 eV for Hf on O (6+), −2.12 eV for the N vacancy (2+, spin 1/2), −1.97 eV for the O vacancy (2+), −3.77 eV for Hf on N (4+, spin 1/2), −2.19 eV for Hf on O (3+, spin 1/2), −1.91 eV for interstitial N (4+, spin 1/2), −1.09 eV for Hf on N (3+, spin 1), 0.06 eV for the O vacancy (+, spin 1/2), 0.09 eV for the N vacancy (+), 0.22 eV for interstitial N (2+, spin 1/2), 0.61 eV for Hf on O (2+, spin 1), 2.09 eV for Hf on N (2+, spin 1/2), 4.41 eV for N on Hf (2+, spin 1/2), 3.59 eV for Hf on O (+, spin 1/2), 5.19 eV for Hf on N (+, spin 1) and 6.74 eV for N on Hf (+). The energy of interstitial N (+) isn't given, since its structure may not be the lowest. The energy of interstitial N (3+) isn't given, since its structure may not be the lowest. The energy of interstitial Hf (4+) isn't given, since its structure may not be the lowest. For O on Hf (2+), O on Hf (4+) and a lower form of Hf on N (7+) there is only a rough estimate from PBEsol, by which each would pin the Fermi level later. O on N (+) has 3 Hf at 2.08 to 2.13 Å, where N had 3 Hf at 2.03 to 2.06 Å.", "n-type limit: 2.02 eV, counted from the conduction-band bottom into the gap. With the Fermi level there, N on O (−) costs nothing. This is with chemical potentials, counted from the elements at 0 K, of −2.05 eV for Hf, −4.68 eV for O and −1.79 eV for N, in equilibrium with solid HfO₂ from the Materials Project, solid Hf₂ON₂ from the Materials Project and solid HfN from OQMD. The limit depends on how stable solid HfN really is, for which only a predicted structure was used.", "In that growth, with the Fermi level at the conduction-band bottom, the formation energies, in the order in which the acceptors would pin it, are −2.02 eV for N on O (−), −1.72 eV for the Hf vacancy (4−), −1.39 eV for O on Hf (6−), 0.86 eV for N on Hf (5−), 0.75 eV for N on Hf (4−, spin 1/2), 1.69 eV for N on Hf (7−), 0.98 eV for the Hf vacancy (3−, spin 1/2), 0.88 eV for interstitial N (2−, spin 1/2), 2.00 eV for the N vacancy (4−, spin 1/2), 2.11 eV for O on Hf (4−), 1.67 eV for N on Hf (3−), 3.03 eV for Hf on O (5−, spin 1/2), 1.90 eV for the N vacancy (3−, spin 1), 2.91 eV for Hf on O (4−), 2.07 eV for the N vacancy (2−, spin 1/2), 3.21 eV for Hf on O (3−, spin 1/2), 4.09 eV for O on Hf (3−, spin 1/2), 4.82 eV for Hf on N (3−), 3.63 eV for Hf on O (2−), 1.96 eV for interstitial O (−, spin 1/2), 4.20 eV for N on Hf (2−, spin 1/2), 2.42 eV for the N vacancy (−, spin 1), 5.06 eV for Hf on N (2−, spin 1/2), 6.97 eV for O on Hf (2−, spin 1), 4.49 eV for Hf on O (−, spin 1/2), 5.70 eV for Hf on N (−), 6.88 eV for N on Hf (−) and 9.83 eV for O on Hf (−, spin 1/2). The energy of interstitial N (−) isn't given, since its structure may not be the lowest. The energy of interstitial N (3−) isn't given, since its structure may not be the lowest. The energy of interstitial O (2−) isn't given, since its structure may not be the lowest. Where a defect costs more at a greater charge, by these energies it never takes that charge with the Fermi level in the gap. For a lower form of N on Hf (5−) there is only a rough estimate from PBEsol, by which it would pin the Fermi level later. N on O (−) has 4 Hf at 2.09 to 2.28 Å, where O had 4 Hf at 2.13 to 2.42 Å.", "N on Hf (3+) is left out, since it doesn't hold that charge here, and takes electrons from the valence band or from distant atoms. N on Hf (6−) is left out, since it doesn't hold that charge here, and gives electrons to the conduction band or to distant atoms. O on Hf (5−) is left out, since it gave no energy, so a limit may in truth lie deeper in the gap. Whether a defect holds a charge was tested only in PBEsol or r²SCAN, so a state that is left out might be held with the Fermi level between r²SCAN's band edge and HSE06's. One of the runs for each of Hf on O (6+) and N on Hf (3−) gave no usable energy, so a cheaper form may have been missed.", "The remaining notes are on the crystal's structure and ground state.", "The crystal lies 58 meV per atom above another structure of this formula, one from our own calculations in space group Cmc2_1."]}, "run_times": {"this_property": ["Our DFT code, r²SCAN single point (16 atoms, 48 k-points): 26 s on 4 vCPUs (Intel Xeon).", "Our DFT code, HSE06 single point with band energies (16 atoms, 24 k-points, bands at 5 k-points): 3.0 min on 16 vCPUs (Intel Xeon).", "Our DFT code, r²SCAN single point with band energies (16 atoms, 96 k-points, bands at 4 k-points): 47 s on 4 vCPUs (Intel Xeon).", "Our DFT code, r²SCAN DFPT Γ-point phonons, permittivity and Born charges with their ground state (16 atoms, 48 k-points, further k-points of its own for the field's response): 94 s on 16 vCPUs (Intel Xeon).", "pydefect, finite-size charge corrections, 275 runs: 1 to 4 s each on 4 vCPUs, summing to 11 min.", "Our DFT code, r²SCAN single point, 59 runs (1 k-point): from 22 s (80 atoms) to 5.3 min (80 atoms, spin-polarised, charged cell) on 4 vCPUs (Intel Xeon), summing to 2.1 h.", "Its runs, timed or not, include those on the perfect crystal, and any on an element, but not those behind its hull of competing phases."]}}